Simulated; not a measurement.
{"formula": "U2SiO8·2H2O", "space_group": "Fddd", "property": "orbital make-up of the electronic states", "method": {"name": "r²SCAN, with Löwdin's projections of the states", "program": "our DFT code", "known_error": "In our tests on 61 crystals, our DFT code and VASP agreed within 0.05 eV on a centre and 1 point on a share nine times in ten, but another choice of orbitals often changes a share by 10 to 60% of itself, and typically moves a centre by 0.1 eV, or by 0.3 for an early metal's d and 0.7 for a metal's p."}, "notes": ["Our DFT code projects the states on free atoms' orbitals, made orthogonal by Löwdin's method, and our own script averages over energy, so counts and shares are approximate.", "A shell's centre is the mean energy of the middle 80% of its filled states, over all its element's atoms, and its marks are the means around their 10% and 90% points. Its count includes its share of the bonds, so a formally empty shell has one too.", "What a shell has below the lowest energy that is counted, as in the 2s bands of N, O and F, is left out, so its count can be short.", "Energies are from the valence-band top, and states are counted down to −12 eV. A shell may have gaps between its marks, so its centre is a mean and needn't be a level. Weight in a distant band can pull a mark far out, and the centre too.", "In reality the 5f states of U are much changed by spin–orbit coupling and by correlation, which are left out, so their figures are only a rough guide.", "The shares of the highest filled and the lowest empty state are means over any states that are degenerate with them. Those within 0.3 eV can differ, since a flatter band nearby can outweigh that state.", "The rest of the states lies in shells that aren't named, such as most elements' outer s, or in no orbital, as between the atoms. Most metals' empty p shells aren't projected on, so their neighbours' counts and shares take in part of that weight.", "The d shell of U is wide enough to take in part of the neighbours' states, so its weight in the filled states can be too high.", "The remaining notes are on the crystal's structure and ground state.", "Where empty 5f levels set the gap, that in r²SCAN can be far narrower than a hybrid functional's, and we haven't tested it against measurement.", "With spin–orbit coupling a gap in r²SCAN is usually too narrow, so it needn't be nearer the real one than the gap without."], "structure": {"origin_choice": 2, "cell": {"a": 8.092, "b": 11.398, "c": 18.774}, "sites": [["U", "16g", 0.125, 0.125, 0.2938], ["H", "32h", 0.0365, 0.0935, 0.4505], ["Si", "8a", 0.125, 0.125, 0.125], ["O", "16g", 0.125, 0.125, 0.4212], ["O", "32h", 0.023, 0.0443, 0.0682], ["O", "32h", 0.0629, 0.2915, 0.5447]], "relaxed_in": "r²SCAN", "starting_structure": "a measured one from the Crystallography Open Database"}, "values": {"filled_shells": {"U 6d": {"electrons_per_atom": 1.7, "centre_eV": -3.3, "lower_mark_eV": -5.1, "upper_mark_eV": -2.2}, "U 5f": {"electrons_per_atom": 2.6, "centre_eV": -1.77, "lower_mark_eV": -3.7, "upper_mark_eV": -0.4}, "H 1s": {"electrons_per_atom": 0.3, "centre_eV": -7.33, "lower_mark_eV": -8.4, "upper_mark_eV": -4.3}, "Si 3p": {"electrons_per_atom": 0.8, "centre_eV": -3.96, "lower_mark_eV": -4.8, "upper_mark_eV": -1.7}, "O 2p": {"electrons_per_atom": 4.7, "centre_eV": -2.66, "lower_mark_eV": -6.0, "upper_mark_eV": -0.9}}, "shares_within_0.3_eV_of_the_valence_band_top_percent": {"O 2p": 74, "U 5f": 19, "the rest": 7}, "shares_within_0.3_eV_of_the_conduction_band_bottom_percent": {"U 5f": 96, "O 2p": 2, "the rest": 1}, "shares_of_the_highest_filled_state_percent": {"O 2p": 79, "U 5f": 14, "the rest": 7}, "shares_of_the_lowest_empty_state_percent": {"U 5f": 95, "U 6d": 2, "O 2p": 2, "the rest": 2}}, "ground_state": {"method": "r²SCAN", "program": "our DFT code", "energy_above_hull_meV_per_atom": 4, "magnetic_order": "none"}, "run_times": {"this_property": ["Our DFT code, r²SCAN single point with density of states (34 atoms, 4×4×4 k-mesh, 9×9×9 k-mesh for the density of states): 72 s on 16 vCPUs (AMD EPYC)."]}}